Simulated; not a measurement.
{"formula": "Ba2Ga2O5", "space_group": "Imma", "property": "electric field gradients and quadrupole couplings", "method": {"name": "r²SCAN", "program": "dft", "known_error": "In our tests on 74 crystals, 83 quadrupole couplings of various elements lay typically 10% from the measured ones, and within 25% four times in five, though small ones can be far off."}, "notes": ["The gradients are for atoms at rest. Vzz is the tensor's principal value of largest size. A coupling is the size of eQVzz/h, for the isotope's tabulated quadrupole moment Q (Stone, IAEA, INDC(NDS)-0833, 2021). A site's number counts its element's sites in the structure's order.", "The remaining notes are on the crystal's structure and ground state.", "The gap in r²SCAN is typically 20 to 30% too narrow, by our tests."], "caution": "The crystal's structure or ground state is in some doubt; see the notes after the results.", "structure": {"cell": {"a": 5.769, "b": 15.347, "c": 5.87}, "sites": [["Ba", "8h", 0, 0.1176, 0.5007], ["Ga", "4a", 0, 0, 0], ["Ga", "4e", 0, 0.25, 0.0579], ["O", "4c", 0.25, 0.25, 0.25], ["O", "8g", 0.25, 0.0073, 0.25], ["O", "8h", 0, 0.1392, 0.9424]], "relaxed_in": "r²SCAN", "starting_structure": "a guess, made by putting other elements into another crystal's structure, and relaxing or resizing it with learned potentials"}, "values": {"sites": {"Ba": {"Vzz_1e21_V_per_m2": 10.9, "asymmetry": 0.35, "isotope": "137Ba", "quadrupole_coupling_size_MHz": 62.3, "highest_NQR_line_MHz": 31.7}, "Ga1": {"Vzz_1e21_V_per_m2": 5.2, "asymmetry": 0.11, "Vzz_axis": "along b (towards a neighbouring O)", "isotope": "69Ga", "quadrupole_coupling_size_MHz": 21.5, "highest_NQR_line_MHz": 10.8}, "Ga2": {"Vzz_1e21_V_per_m2": -7.69, "asymmetry": 0.4, "Vzz_axis": "along b", "isotope": "69Ga", "quadrupole_coupling_size_MHz": 31.8, "highest_NQR_line_MHz": 16.3}, "O1": {"Vzz_1e21_V_per_m2": 8.58, "asymmetry": 0.39, "isotope": "17O", "quadrupole_coupling_size_MHz": 5.31, "highest_NQR_line_MHz": 1.55}, "O2": {"Vzz_1e21_V_per_m2": 11.0, "asymmetry": 0.03, "isotope": "17O", "quadrupole_coupling_size_MHz": 6.8, "highest_NQR_line_MHz": 2.04}, "O3": {"Vzz_1e21_V_per_m2": 10.8, "asymmetry": 0.01, "isotope": "17O", "quadrupole_coupling_size_MHz": 6.71, "highest_NQR_line_MHz": 2.01}}}, "ground_state": {"method": "r²SCAN", "program": "dft", "energy_above_hull_meV_per_atom": 100, "magnetic_order": "none"}, "notes_on_the_results": {"notes": ["By Löwdin's projections, Ga1's p orbital along the axis of Vzz holds 0.42 electrons, and the two across it 0.45 each on average; Ga2's p orbital along the axis of Vzz holds 0.48 electrons, and the two across it 0.45 each on average. These counts move charge from anions to cations, so they compare only between sites with like neighbours, and to about 0.03 electron. In our tests an imbalance of under 0.2 electron followed the gradient poorly.", "The remaining notes are on the crystal's structure and ground state.", "Learned potentials relaxed some other structures of this formula and put them higher, and DFT didn't calculate them, so one may still be lower."]}, "run_times": {"this_property": ["r²SCAN single point with electric field gradients (18 atoms, 147 k-points): 14 s on 4 vCPUs (AMD EPYC).", "r²SCAN single point (18 atoms, 147 k-points): 20 s on 4 vCPUs (AMD EPYC).", "Together these used 2.3 vCPU-minutes."]}}